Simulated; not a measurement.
{"material": "ZnPS₃ on GeI₂", "family": "stacked monolayers of unlike semiconductors", "design": {"first": "GeI2", "second": "ZnPS3"}, "method": "VASP, version 6.6.1. Each free sheet is relaxed in r²SCAN+rVV10 within its structure type, after a rough relaxation in PBEsol. Its band edges against the vacuum are HSE06's, plus the shift that spin–orbit coupling gives them in r²SCAN. A common cell of the two, strained by up to about 3% and relaxed in r²SCAN+rVV10, gives the binding energy, the spacing, and the dipole that joining makes, which is added to the free sheets' offsets.", "check_against_measurements": {"summary": "No barrier for electrons was scored against a measurement in this family. Five between dichalcogenides of Mo, W or Pt were missed by 0.07 eV on average (Baranowski 2017, Li 2021, Catanzaro 2023, Zhao 2024, Zhang 2025). The one that was found for another sheet, from MoS₂ into BN, is converted from two measurements for holes that disagree (Xing 2020, Huberich 2026), and the calculation is 1.3 eV under their mean. The barrier for holes failed its check, mostly through doubtful measurements that it missed by up to 2.8 eV, as from WSe₂ into SnS₂ (Zribi 2019). It was 0.4 to 0.5 eV too small into BN from three dichalcogenides (Ulstrup 2019, Sushko 2020, Magorrian 2022), and 0.4 too large from MoSe₂ into PbI₂ (Xiao 2020). From WS₂ into GaS it is 0.97 eV, against 0.58 for stoichiometric GaS and 0.92 for a sulphur-poor film (Lu 2021). The least change below is a guess from those misses. No binding energy was checked.", "properties": {"barrier for electrons": {"bar": "unchecked", "least_change_taken_as_resolved": "0.6 eV"}}, "failed": {"barrier for holes": "an error in a change of 1.12 eV, against a bar of 0.35 and 1.07 for predicting no change, mostly through three doubtful measurements among nine"}}, "no_result": "The stack's relaxation did not settle.", "run_times": ["r²SCAN+rVV10 relaxation of a free sheet in VASP, on 8×8 k-points (3 atoms): 462 s on 16 vCPUs (AMD EPYC).", "r²SCAN and HSE06 bands of a free sheet in VASP, on 12×12 k-points (3 atoms): 121 s on 16 vCPUs (AMD EPYC).", "r²SCAN bands of a free sheet with spin–orbit coupling in VASP, on 24×24 k-points (3 atoms): 313 s on 16 vCPUs (AMD EPYC).", "r²SCAN+rVV10 relaxation of a free sheet in VASP, on 6×6 k-points (10 atoms): 965 s on 16 vCPUs (AMD EPYC).", "r²SCAN and HSE06 bands of a free sheet in VASP, on 6×6 k-points (10 atoms): 198 s on 60 vCPUs (AMD EPYC).", "r²SCAN bands of a free sheet with spin–orbit coupling in VASP, on 6×6 k-points (10 atoms): 126 s on 60 vCPUs (Intel Xeon).", "r²SCAN+rVV10 search for the stack's spacing in VASP, on 2×2 k-points (109 atoms): 5,138 s on 60 vCPUs (AMD EPYC).", "r²SCAN+rVV10 relaxation of the stack in VASP, on 2×2 k-points, 5 runs (109 atoms): 1,910 to 10,335 s each on 60 vCPUs (AMD EPYC)."]}